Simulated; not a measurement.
{"series": "A free film of rutile (P4₂/mnm) TiO2 with (110) faces, 4 layers of cations thick, in a 2×1 cell, at its crystal's own lattice, with n × (NH3 taken up) on each face of the cell", "what_changes": "the number n", "about": "These values are gathered from the members' own records, and the series may have further members that aren't given here. A pair of members is compared in the methods that have both. The methods disagree on it if two put it in opposite orders, each by more than any stated margin, and it's otherwise too close to tell if one is within that margin. Signs are counted likewise. A percentage is null where the mean size is within the margin. Agreement between methods doesn't show that they're right.", "quantities": [{"quantity": "the mean surface energy of its two faces, against free NH3 at 0 K, in J/m²", "methods_and_checks": ["Single points, in VASP unless another code is named, on r²SCAN+rVV10 structures that the learned potential PET-MAD searched, at 0 K with static nuclei. One-shot HSE06 is HSE06's energy and levels on r²SCAN+rVV10's orbitals, without self-consistency. r²SCAN+rVV10's adsorption energies of water, with no vibrations, against 10 heats measured on oxides' powders: 39% off on average (our mark is 25%), and 10 are too large in size; the changes between them are 59% off (mark 50%), and 26 of 33 go the right way. This missed our marks. r²SCAN+rVV10's adsorption energies of water and ammonia, with no vibrations, against 6 from thermal desorption off single faces of TiO2 and MgO: 24% off on average (our mark is 25%), and 5 are too large in size; the changes between them are 40% off (mark 50%), and 6 of 6 go the right way. This met our marks. r²SCAN+rVV10's surface energies with water, against 7 measured on powders: 62% off on average (our mark is 25%), and 0 are too large in size; the changes between them are 92% off (mark 50%), and 13 of 17 go the right way. This missed our marks. A search with twice the effort, from another seed, found a lower form, by over 0.02 J/m², in 3 of 34 films with an ending or moved ions that keep their phase. The largest gain was 0.09 J/m², or 8% of their mean surface energy. The records give the forms so found, but a film with no such start may have missed as much."], "members": [{"member": "n = 1", "r²SCAN+rVV10": 0.323, "r²SCAN": 0.161, "PBEsol": 0.097, "LDA": 0.198, "one-shot HSE06": 0.092, "HSE06": 0.101}, {"member": "n = 2", "r²SCAN+rVV10": 0.041, "r²SCAN": -0.035, "PBEsol": -0.08, "LDA": -0.156, "one-shot HSE06": -0.01}], "agreement": {"margin": 0.02, "all methods": {"on_each_member's_sign": {"agree": 1, "disagree": 1}, "on_each_pair's_order": {"agree": 1, "disagree": 0}}, "r²SCAN against r²SCAN+rVV10": {"on_each_member's_sign": {"agree": 1, "disagree": 1}, "on_each_pair's_order": {"agree": 1, "disagree": 0}, "mean_difference": -0.119, "mean_absolute_difference_as_percent_of_the_mean_size": 65.4, "mean_absolute_difference_in_changes_between_members_as_percent_of_their_mean_size": 30.5}, "PBEsol against r²SCAN+rVV10": {"on_each_member's_sign": {"agree": 1, "disagree": 1}, "on_each_pair's_order": {"agree": 1, "disagree": 0}, "mean_difference": -0.173, "mean_absolute_difference_as_percent_of_the_mean_size": 95.3, "mean_absolute_difference_in_changes_between_members_as_percent_of_their_mean_size": 37.2}, "LDA against r²SCAN+rVV10": {"on_each_member's_sign": {"agree": 1, "disagree": 1}, "on_each_pair's_order": {"agree": 1, "disagree": 0}, "mean_difference": -0.161, "mean_absolute_difference_as_percent_of_the_mean_size": 88.5, "mean_absolute_difference_in_changes_between_members_as_percent_of_their_mean_size": 25.5}, "one-shot HSE06 against r²SCAN+rVV10": {"on_each_member's_sign": {"agree": 1, "disagree": 0, "too_close_to_tell": 1}, "on_each_pair's_order": {"agree": 1, "disagree": 0}, "mean_difference": -0.141, "mean_absolute_difference_as_percent_of_the_mean_size": 77.5, "mean_absolute_difference_in_changes_between_members_as_percent_of_their_mean_size": 63.8}}}, {"quantity": "the film's energy over the compound's usual crystal, against free NH3 at 0 K, in meV per cation", "methods_and_checks": ["Single points, in VASP unless another code is named, on r²SCAN+rVV10 structures that the learned potential PET-MAD searched, at 0 K with static nuclei. One-shot HSE06 is HSE06's energy and levels on r²SCAN+rVV10's orbitals, without self-consistency. r²SCAN+rVV10's adsorption energies of water, with no vibrations, against 10 heats measured on oxides' powders: 39% off on average (our mark is 25%), and 10 are too large in size; the changes between them are 59% off (mark 50%), and 26 of 33 go the right way. This missed our marks. r²SCAN+rVV10's adsorption energies of water and ammonia, with no vibrations, against 6 from thermal desorption off single faces of TiO2 and MgO: 24% off on average (our mark is 25%), and 5 are too large in size; the changes between them are 40% off (mark 50%), and 6 of 6 go the right way. This met our marks. r²SCAN+rVV10's surface energies with water, against 7 measured on powders: 62% off on average (our mark is 25%), and 0 are too large in size; the changes between them are 92% off (mark 50%), and 13 of 17 go the right way. This missed our marks. A search with twice the effort, from another seed, found a lower form, by over 0.02 J/m², in 3 of 34 films with an ending or moved ions that keep their phase. The largest gain was 0.09 J/m², or 8% of their mean surface energy. The records give the forms so found, but a film with no such start may have missed as much."], "members": [{"member": "n = 1", "r²SCAN+rVV10": 96.5, "r²SCAN": 48.1, "PBEsol": 29.0, "LDA": 59.1, "one-shot HSE06": 27.5, "HSE06": 30.2}, {"member": "n = 2", "r²SCAN+rVV10": 12.3, "r²SCAN": -10.3, "PBEsol": -23.8, "LDA": -46.6, "one-shot HSE06": -2.9}], "agreement": {"margin": 3.0, "all methods": {"on_each_member's_sign": {"agree": 1, "disagree": 1}, "on_each_pair's_order": {"agree": 1, "disagree": 0}}, "r²SCAN against r²SCAN+rVV10": {"on_each_member's_sign": {"agree": 1, "disagree": 1}, "on_each_pair's_order": {"agree": 1, "disagree": 0}, "mean_difference": -35.5, "mean_absolute_difference_as_percent_of_the_mean_size": 65.3, "mean_absolute_difference_in_changes_between_members_as_percent_of_their_mean_size": 30.6}, "PBEsol against r²SCAN+rVV10": {"on_each_member's_sign": {"agree": 1, "disagree": 1}, "on_each_pair's_order": {"agree": 1, "disagree": 0}, "mean_difference": -51.8, "mean_absolute_difference_as_percent_of_the_mean_size": 95.2, "mean_absolute_difference_in_changes_between_members_as_percent_of_their_mean_size": 37.3}, "LDA against r²SCAN+rVV10": {"on_each_member's_sign": {"agree": 1, "disagree": 1}, "on_each_pair's_order": {"agree": 1, "disagree": 0}, "mean_difference": -48.2, "mean_absolute_difference_as_percent_of_the_mean_size": 88.5, "mean_absolute_difference_in_changes_between_members_as_percent_of_their_mean_size": 25.5}, "one-shot HSE06 against r²SCAN+rVV10": {"on_each_member's_sign": {"agree": 1, "disagree": 0, "too_close_to_tell": 1}, "on_each_pair's_order": {"agree": 1, "disagree": 0}, "mean_difference": -42.1, "mean_absolute_difference_as_percent_of_the_mean_size": 77.4, "mean_absolute_difference_in_changes_between_members_as_percent_of_their_mean_size": 63.9}}}, {"quantity": "the film's gap, in eV", "methods_and_checks": ["Single points, in VASP unless another code is named, on r²SCAN+rVV10 structures that the learned potential PET-MAD searched, at 0 K with static nuclei. One-shot HSE06 is HSE06's energy and levels on r²SCAN+rVV10's orbitals, without self-consistency. The crystals' ionisation energies in HSE06, one-shot or self-consistent, against 9 from photoemission on oxides and GaN: 7% off on average (our mark is 10%), and 3 are too large in size; the changes between them are 71% off (mark 50%), and 24 of 27 go the right way. This missed our marks. A search with twice the effort, from another seed, found a lower form, by over 0.02 J/m², in 3 of 34 films with an ending or moved ions that keep their phase. The largest gain was 0.09 J/m², or 8% of their mean surface energy. The records give the forms so found, but a film with no such start may have missed as much. With hydrogen on the faces, the levels depend on which of several nearly tied arrangements is lowest. In 33 of our first 94 watered films with several forms, those within 0.1 eV of each other differed by over 0.5 eV in the vacuum's step, and by up to 1.9 eV, or 30% of an ionisation energy. One-shot gaps are wider than self-consistent ones by 10% in TiO2, 32% in CeO2, and within 5% of them in our other compounds that had both."], "members": [{"member": "n = 1", "r²SCAN+rVV10": 2.46, "one-shot HSE06": 4.07, "HSE06": 3.65}, {"member": "n = 2", "r²SCAN+rVV10": 2.45, "one-shot HSE06": 4.05}], "agreement": {"margin": 0.05, "all methods": {"on_each_member's_sign": {"agree": 2, "disagree": 0}, "on_each_pair's_order": {"agree": 0, "disagree": 0, "too_close_to_tell": 1}}, "one-shot HSE06 against r²SCAN+rVV10": {"on_each_member's_sign": {"agree": 2, "disagree": 0}, "on_each_pair's_order": {"agree": 0, "disagree": 0, "too_close_to_tell": 1}, "mean_difference": 1.6, "mean_absolute_difference_as_percent_of_the_mean_size": 65.4, "mean_absolute_difference_in_changes_between_members_as_percent_of_their_mean_size": null}}}, {"quantity": "the crystal's ionisation energy through the film's faces, as their mean, in eV", "methods_and_checks": ["Single points, in VASP unless another code is named, on r²SCAN+rVV10 structures that the learned potential PET-MAD searched, at 0 K with static nuclei. One-shot HSE06 is HSE06's energy and levels on r²SCAN+rVV10's orbitals, without self-consistency. The crystals' ionisation energies in HSE06, one-shot or self-consistent, against 9 from photoemission on oxides and GaN: 7% off on average (our mark is 10%), and 3 are too large in size; the changes between them are 71% off (mark 50%), and 24 of 27 go the right way. This missed our marks. A search with twice the effort, from another seed, found a lower form, by over 0.02 J/m², in 3 of 34 films with an ending or moved ions that keep their phase. The largest gain was 0.09 J/m², or 8% of their mean surface energy. The records give the forms so found, but a film with no such start may have missed as much. With hydrogen on the faces, the levels depend on which of several nearly tied arrangements is lowest. In 33 of our first 94 watered films with several forms, those within 0.1 eV of each other differed by over 0.5 eV in the vacuum's step, and by up to 1.9 eV, or 30% of an ionisation energy. One-shot gaps are wider than self-consistent ones by 10% in TiO2, 32% in CeO2, and within 5% of them in our other compounds that had both."], "members": [{"member": "n = 1", "r²SCAN+rVV10": 5.59, "one-shot HSE06": 6.27, "HSE06": 6.29}, {"member": "n = 2", "r²SCAN+rVV10": 4.51, "one-shot HSE06": 5.19}], "agreement": {"margin": 0.05, "all methods": {"on_each_member's_sign": {"agree": 2, "disagree": 0}, "on_each_pair's_order": {"agree": 1, "disagree": 0}}, "one-shot HSE06 against r²SCAN+rVV10": {"on_each_member's_sign": {"agree": 2, "disagree": 0}, "on_each_pair's_order": {"agree": 1, "disagree": 0}, "mean_difference": 0.68, "mean_absolute_difference_as_percent_of_the_mean_size": 13.5, "mean_absolute_difference_in_changes_between_members_as_percent_of_their_mean_size": 0.0}}}, {"quantity": "the energy of the change from the bare film, against free NH3 at 0 K, in eV for each (NH3 taken up)", "methods_and_checks": ["Single points, in VASP unless another code is named, on r²SCAN+rVV10 structures that the learned potential PET-MAD searched, at 0 K with static nuclei. One-shot HSE06 is HSE06's energy and levels on r²SCAN+rVV10's orbitals, without self-consistency. r²SCAN+rVV10's adsorption energies of water, with no vibrations, against 10 heats measured on oxides' powders: 39% off on average (our mark is 25%), and 10 are too large in size; the changes between them are 59% off (mark 50%), and 26 of 33 go the right way. This missed our marks. r²SCAN+rVV10's adsorption energies of water and ammonia, with no vibrations, against 6 from thermal desorption off single faces of TiO2 and MgO: 24% off on average (our mark is 25%), and 5 are too large in size; the changes between them are 40% off (mark 50%), and 6 of 6 go the right way. This met our marks. r²SCAN+rVV10's surface energies with water, against 7 measured on powders: 62% off on average (our mark is 25%), and 0 are too large in size; the changes between them are 92% off (mark 50%), and 13 of 17 go the right way. This missed our marks. A search with twice the effort, from another seed, found a lower form, by over 0.02 J/m², in 3 of 34 films with an ending or moved ions that keep their phase. The largest gain was 0.09 J/m², or 8% of their mean surface energy. The records give the forms so found, but a film with no such start may have missed as much."], "members": [{"member": "n = 1", "r²SCAN+rVV10": -1.219, "r²SCAN": -1.042, "PBEsol": -1.018, "LDA": -1.367, "one-shot HSE06": -0.885, "HSE06": -0.898}, {"member": "n = 2", "r²SCAN+rVV10": -0.947, "r²SCAN": -0.754, "PBEsol": -0.72, "LDA": -1.107, "one-shot HSE06": -0.564}], "agreement": {"margin": 0.03, "all methods": {"on_each_member's_sign": {"agree": 2, "disagree": 0}, "on_each_pair's_order": {"agree": 1, "disagree": 0}}, "r²SCAN against r²SCAN+rVV10": {"on_each_member's_sign": {"agree": 2, "disagree": 0}, "on_each_pair's_order": {"agree": 1, "disagree": 0}, "mean_difference": 0.185, "mean_absolute_difference_as_percent_of_the_mean_size": 17.1, "mean_absolute_difference_in_changes_between_members_as_percent_of_their_mean_size": 5.9}, "PBEsol against r²SCAN+rVV10": {"on_each_member's_sign": {"agree": 2, "disagree": 0}, "on_each_pair's_order": {"agree": 1, "disagree": 0}, "mean_difference": 0.214, "mean_absolute_difference_as_percent_of_the_mean_size": 19.8, "mean_absolute_difference_in_changes_between_members_as_percent_of_their_mean_size": 9.6}, "LDA against r²SCAN+rVV10": {"on_each_member's_sign": {"agree": 2, "disagree": 0}, "on_each_pair's_order": {"agree": 1, "disagree": 0}, "mean_difference": -0.154, "mean_absolute_difference_as_percent_of_the_mean_size": 14.2, "mean_absolute_difference_in_changes_between_members_as_percent_of_their_mean_size": 4.4}, "one-shot HSE06 against r²SCAN+rVV10": {"on_each_member's_sign": {"agree": 2, "disagree": 0}, "on_each_pair's_order": {"agree": 1, "disagree": 0}, "mean_difference": 0.359, "mean_absolute_difference_as_percent_of_the_mean_size": 33.1, "mean_absolute_difference_in_changes_between_members_as_percent_of_their_mean_size": 18.0}}}, {"quantity": "the mean surface stress, in N/m", "methods_and_checks": ["Single points, in VASP unless another code is named, on r²SCAN+rVV10 structures that the learned potential PET-MAD searched, at 0 K with static nuclei. One-shot HSE06 is HSE06's energy and levels on r²SCAN+rVV10's orbitals, without self-consistency. It hasn't been checked against measurements. A search with twice the effort, from another seed, found a lower form, by over 0.02 J/m², in 3 of 34 films with an ending or moved ions that keep their phase. The largest gain was 0.09 J/m², or 8% of their mean surface energy. The records give the forms so found, but a film with no such start may have missed as much."], "members": [{"member": "n = 1", "r²SCAN+rVV10": 1.5}, {"member": "n = 2", "r²SCAN+rVV10": 0.46}]}]}